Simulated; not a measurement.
{"formula": "C12H15ClN4O8", "space_group": "P-1", "property": "orbital make-up of the electronic states", "method": {"name": "r²SCAN+rVV10, with Löwdin's projections of the states", "program": "our DFT code", "known_error": "In our tests on 61 crystals, our DFT code and VASP agreed within 0.05 eV on a centre and 1 point on a share nine times in ten, but another choice of orbitals often changes a share by 10 to 60% of itself, and typically moves a centre by 0.1 eV, or by 0.3 for an early metal's d and 0.7 for a metal's p."}, "notes": ["Our DFT code projects the states on free atoms' orbitals, made orthogonal by Löwdin's method, and our own script averages over energy, so counts and shares are approximate.", "A shell's centre is the mean energy of the middle 80% of its filled states, over all its element's atoms, and its marks are the means around their 10% and 90% points. Its count includes its share of the bonds, so a formally empty shell has one too.", "Energies are from the valence-band top, and states are counted down to −12 eV. A shell may have gaps between its marks, so its centre is a mean and needn't be a level. Weight in a distant band can pull a mark far out, and the centre too.", "The shares of the highest filled and the lowest empty state are means over any states that are degenerate with them. Those within 0.3 eV can differ, since a flatter band nearby can outweigh that state.", "The rest of the states lies in shells that aren't named, such as most elements' outer s, or in no orbital, as between the atoms.", "The remaining notes are on the crystal's structure and ground state.", "In a crystal of molecules, the gap in r²SCAN+rVV10 was typically 35 to 45% narrower than by G₀W₀ in our tests."], "caution": "Some of these results are doubtful; see the notes after them.", "values": {"filled_shells": {"C 2p": {"electrons_per_atom": 2.7, "centre_eV": -5.21, "lower_mark_eV": -9.0, "upper_mark_eV": -1.6}, "H 1s": {"electrons_per_atom": 0.7, "centre_eV": -5.51, "lower_mark_eV": -10.0, "upper_mark_eV": -2.6}, "O 2p": {"electrons_per_atom": 4.4, "centre_eV": -3.33, "lower_mark_eV": -8.1, "upper_mark_eV": -0.6}, "N 2p": {"electrons_per_atom": 2.2, "centre_eV": -7.43, "lower_mark_eV": -9.9, "upper_mark_eV": -4.3}, "Cl 3p": {"electrons_per_atom": 5.1, "centre_eV": -2.41, "lower_mark_eV": -5.5, "upper_mark_eV": -1.4}}, "shares_within_0.3_eV_of_the_valence_band_top_percent": {"O 2p": 63, "C 2p": 32, "N 2p": 1, "H 1s": 1, "Cl 3p": 1, "the rest": 2}, "shares_within_0.3_eV_of_the_conduction_band_bottom_percent": {"O 2p": 41, "C 2p": 32, "N 2p": 24, "the rest": 3}, "shares_of_the_highest_filled_state_percent": {"C 2p": 49, "O 2p": 46, "N 2p": 1, "H 1s": 1, "Cl 3p": 1, "the rest": 2}, "shares_of_the_lowest_empty_state_percent": {"O 2p": 40, "C 2p": 32, "N 2p": 24, "the rest": 3}}, "structure": {"cell": {"a": 8.071, "b": 9.003, "c": 9.904, "alpha": 94.71, "beta": 94.71, "gamma": 89.18}, "sites": [["C", "2i", 0.0718, 0.3804, 0.2665], ["C", "2i", 0.099, 0.5761, 0.6936], ["C", "2i", 0.1303, 0.859, 0.2073], ["C", "2i", 0.1698, 0.9093, 0.3507], ["C", "2i", 0.2229, 0.9416, 0.1169], ["C", "2i", 0.2321, 0.498, 0.9121], ["C", "2i", 0.2867, 0.0166, 0.3944], ["C", "2i", 0.317, 0.3682, 0.9786], ["C", "2i", 0.3286, 0.3936, 0.6977], ["C", "2i", 0.3398, 0.047, 0.1614], ["C", "2i", 0.3714, 0.0842, 0.3002], ["C", "2i", 0.4095, 0.2689, 0.7733], ["H", "2i", 0.0812, 0.3721, 0.1574], ["H", "2i", 0.1019, 0.2725, 0.3042], ["H", "2i", 0.097, 0.5434, 0.5851], ["H", "2i", 0.0939, 0.3639, 0.7647], ["H", "2i", 0.1235, 0.5363, 0.9642], ["H", "2i", 0.1797, 0.6726, 0.7156], ["H", "2i", 0.2288, 0.2762, 0.9783], ["H", "2i", 0.2877, 0.3547, 0.5938], ["H", "2i", 0.3089, 0.049, 0.5017], ["H", "2i", 0.3172, 0.5912, 0.913], ["H", "2i", 0.3253, 0.1736, 0.7697], ["H", "2i", 0.3608, 0.4048, 0.0829], ["H", "2i", 0.4064, 0.1012, 0.0891], ["H", "2i", 0.412, 0.4875, 0.6972], ["H", "2i", 0.4781, 0.7664, 0.2745], ["O", "2i", 0.0348, 0.7557, 0.1652], ["O", "2i", 0.0363, 0.2319, 0.5739], ["O", "2i", 0.0623, 0.8537, 0.9239], ["O", "2i", 0.1323, 0.887, 0.5759], ["O", "2i", 0.2893, 0.969, 0.8989], ["O", "2i", 0.4585, 0.3177, 0.9111], ["O", "2i", 0.4531, 0.732, 0.7429], ["O", "2i", 0.4801, 0.7696, 0.5322], ["N", "2i", 0.0842, 0.8505, 0.4567], ["N", "2i", 0.1788, 0.4513, 0.7665], ["N", "2i", 0.1899, 0.9186, 0.9706], ["N", "2i", 0.4872, 0.201, 0.3449], ["Cl", "2i", 0.2326, 0.5065, 0.3413]], "relaxed_in": "r²SCAN+rVV10", "starting_structure": "a measured one from the Crystallography Open Database"}, "ground_state": {"method": "r²SCAN+rVV10", "program": "our DFT code", "energy_above_hull_meV_per_atom": 480, "magnetic_order": "none"}, "notes_on_the_results": {"notes": ["What a shell has below the lowest energy that is counted, as in the 2s bands of N, O and F, is left out, so its count can be short. That limit may run through a band here, so the marks and centres of H 1s may depend on it.", "The remaining notes are on the crystal's structure and ground state.", "Its volume ends 8% smaller than in the measured structure from which it began. The calculation leaves out thermal and zero-point expansion."]}, "run_times": {"this_property": ["Our DFT code, r²SCAN+rVV10 single point with density of states (80 atoms, 3×3×3 k-mesh, 294-point k-mesh for the density of states): 4.3 min on 16 vCPUs (Intel Xeon)."]}}